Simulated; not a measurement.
{"formula": "MnS2", "space_group": "Pa-3", "property": "the elastic constants, and the bulk, shear and Young's moduli, in a hybrid", "method": {"name": "small strains in a hybrid, starting from the crystal as relaxed in r²SCAN0", "program": "dft", "run_in": "r²SCAN0", "as_run": ["The DFT code strained the relaxed crystal in r²SCAN0. Its stresses aren't corrected for its coarse k-mesh, since r²SCAN may not hold this insulator's state."], "in_general": "The crystal is strained slightly along each independent direction, in the hybrid that relaxed it and its own magnetic order. Each cell's atoms are relaxed on a coarse k-mesh, and r²SCAN's change of stress on a fine one corrects for that, except in a magnetic or correlated insulator, or where a strain nearly closes r²SCAN's gap. The moduli are Hill's means at 0 K. The DFT code relaxes the crystal and each strained cell's atoms, and gives the stresses. Our own scripts combine them and fit the constants."}, "caution": "Some of these results are doubtful; see the notes after them.", "values": {"bulk_modulus_in_GPa": 70, "shear_modulus_in_GPa": 39, "Young's_modulus_in_GPa": 99}, "structure": {"cell": {"a": 6.113}, "sites": [["Mn", "4a", 0, 0, 0], ["S", "8c", 0.4022, 0.4022, 0.4022]], "relaxed_in": "r²SCAN0", "starting_structure": "a measured one from the Crystallography Open Database"}, "notes_on_the_results": {"notes": ["The DFT code strained the relaxed crystal in r²SCAN0. Its stresses aren't corrected for its coarse k-mesh, since r²SCAN may not hold this insulator's state.", "Elastic constants in GPa (atoms relaxed under strains of about 1%, averaged over magnetic domains): C₁₁ = 125, C₁₂ = 42.8, C₄₄ = 37.5.", "A polycrystal, by Hill's mean: bulk modulus 70.4 GPa, shear modulus 39.0 GPa, Young's modulus 98.7 GPa, Poisson's ratio 0.27."]}, "run_times": {"this_calculation": ["r²SCAN0 relaxation in a fixed cell for the elastic constants, 7 runs (24 atoms, 18 k-points, spin-polarised): from 11 min (3 steps) to 38 min (6 steps) on 16 vCPUs, summing to 2.4 h."]}}